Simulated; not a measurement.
{"formula": "EuTl2Sn", "space_group": "Cmcm", "property": "relaxed structure and formation energy", "method": {"name": "r²SCAN", "program": "our DFT code", "known_error": "On alloys and other crystals with few anions or none in our tests, it missed measured formation enthalpies by 0.05 eV per atom and volumes by 1.5% on average. Its competing phases and elements may have used any of our builds. Put on one zero, their energies agreed within 0.13 meV per atom in nine of ten, but about one magnetic run in fifty ended in another state."}, "notes": ["A learned potential took the relaxation's first steps, and DFT finished it. No distortion of lower symmetry was looked for, except any that an order of spins or orbitals brings, so the crystal may be unstable against one.", "The values with spin–orbit coupling rest on a further run, with no atom moved and the spins started along c. All the others leave it out. In our tests on six compounds, our DFT code and VASP differed by 0.01 eV per atom on average in the coupling's effect on the formation energy.", "The hull is built from a list of measured and predicted phases of these elements, in the same method. Most of those were relaxed by a learned potential and then loosely by DFT, which in a few left the potential's cell as it was.", "Without spin–orbit coupling, which lowers free atoms of Tl, Pb, Bi and Po, the cohesive energy is too high.", "The states at the Fermi level are averaged over about 0.1 eV.", "So a metal's formation energy can be about 0.1 eV too high for each Sn atom, as our fit to measured intermetallics also finds, with a wide scatter. That changes its energy above the hull only where elemental Sn is a competing phase.", "r²SCAN can choose the wrong magnetic order in a metal."], "caution": "Some of these results are doubtful; see the notes after them.", "values": {"formation_energy_eV_per_atom": -0.389, "energy_above_hull_meV_per_atom": 16, "cohesive_energy_eV_per_atom": 2.79, "band_gap_eV": 0.0, "states_at_fermi_level_per_eV_per_atom": 0.39, "unenhanced_sommerfeld_coefficient_mJ_per_K2_per_mol_of_atoms": 0.92, "density_g_per_cm3": 9.91, "volume_Å3_per_atom": 28.45, "magnetic_order": "antiferromagnetic", "kind_of_order_is_decided_in_this_method": true, "net_moment_μB_per_formula_unit": 0.0, "formation_energy_with_spin_orbit_eV_per_atom": -0.408, "band_gap_with_spin_orbit_eV": 0.0, "states_at_fermi_level_with_spin_orbit_per_eV_per_atom": 0.56, "dimensions_of_bonding": 3, "is_polar": false, "nearest_neighbours_Å": {"Tl–Sn": 3.25, "Eu–Tl": 3.38}, "neighbours": {"Eu": "8 Tl (4 at 3.38, 2 at 3.50 and 2 at 3.58 Å) and 4 Sn (2 at 3.41 and 2 at 3.53 Å) [anticuboctahedron]", "Tl": "4 Sn (2 at 3.25, 1 at 3.34 and 1 at 3.73 Å), 4 Tl (2 at 3.30, 1 at 3.40 and 1 at 3.66 Å) and 4 Eu (2 at 3.38, 1 at 3.50 and 1 at 3.58 Å)", "Sn": "8 Tl (4 at 3.25, 2 at 3.34 and 2 at 3.73 Å) and 4 Eu (2 at 3.41 and 2 at 3.53 Å) [anticuboctahedron]"}, "lowest_mixture_of_other_formulas": [{"formula": "Eu3Sn5", "space_group": "Cmcm", "share_of_atoms": 0.4, "formation_energy_eV_per_atom": -0.672, "structure_is_from": "the Materials Project"}, {"formula": "EuTl3", "space_group": "Pm-3m", "share_of_atoms": 0.4, "formation_energy_eV_per_atom": -0.34, "structure_is_from": "the Materials Project"}, {"formula": "Tl", "share_of_atoms": 0.2}], "energy_above_that_mixture_meV_per_atom": 16}, "structure": {"cell": {"a": 7.055, "b": 12.265, "c": 5.26}, "sites": [["Eu", "4c", 0, 0.1693, 0.25], ["Tl", "8g", 0.2409, 0.4187, 0.25], ["Sn", "4c", 0, 0.6532, 0.25]], "relaxed_in": "r²SCAN", "before_relaxation": {"source": "a calculated one from the Open Quantum Materials Database", "space_group": "Cmcm", "cell": {"a": 6.98, "b": 12.027, "c": 5.295}, "sites": [["Eu", "4c", 0, 0.1672, 0.25], ["Tl", "8g", 0.2443, 0.4162, 0.25], ["Sn", "4c", 0, 0.6587, 0.25]]}}, "notes_on_the_results": {"notes": ["The formation energy is relative to distorted bcc Eu (antiferromagnetic in r²SCAN), hcp Tl and grey Sn.", "Another structure of this formula, one from Alexandria in space group P4/mmm, lies 4 meV per atom below the crystal, which counts as a tie, and has nearly the same volume.", "The relaxed crystal is itself among the listed phases, one from OQMD.", "Spin–orbit coupling's change in the states at the Fermi level is so large that it may come from a sharp peak in the density of states, and is then unreliable."]}, "run_times": {"relaxation_and_ground_state": ["The learned potential PET-OMat, first guess at the structure, which DFT may not use (8 atoms): 8 s on 4 vCPUs (Intel Xeon).", "Our DFT code, r²SCAN single point, 5 runs (8 atoms, spin-polarised): from 15 s (48 k-points) to 28 s (256 k-points, light settings) on 4 vCPUs (Intel Xeon), summing to 1.9 min.", "Our DFT code, r²SCAN single point, 11 runs (spin-polarised): from 13 s (16 atoms, 96 k-points, light settings) to 46 s (16 atoms, 126 k-points, light settings) on 16 vCPUs (Intel Xeon), summing to 4.3 min.", "Our DFT code, r²SCAN relaxation, 4 runs (spin-polarised): from 25 s (8 atoms, 384 k-points, 4 steps) to 72 s (16 atoms, 192 k-points, 4 steps) on 16 vCPUs (Intel Xeon), summing to 3.0 min.", "Our DFT code, r²SCAN single point with band energies (16 atoms, 192 k-points, bands at 153 k-points, spin-polarised): 2.2 min on 16 vCPUs (Intel Xeon).", "Our DFT code, r²SCAN single point with density of states (16 atoms, 40 k-points, 320-point k-mesh for the density of states, spin-polarised): 43 s on 16 vCPUs (Intel Xeon).", "Our DFT code, r²SCAN+SOC single point with density of states (16 atoms, 40 k-points, 320-point k-mesh for the density of states): 2.0 min on 16 vCPUs (Intel Xeon).", "Together these used 3.4 vCPU-hours."]}}